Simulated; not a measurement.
{"formula": "BaCuAs", "space_group": "P-6m2", "property": "dielectric response", "method": {"name": "r²SCAN perturbation theory for the field, and r²SCAN+rVV10 finite displacements for the vibrations, at 0 K", "program": "dft", "known_error": "In our tests against measurements, in r²SCAN, electronic permittivities over 5, in transition metals' compounds, were typically 16% too high (12 crystals), and static ones under 20 in those compounds were 13% off (10, mostly measured at room temperature)."}, "notes": ["Our six compounds of Cu had electronic permittivities 15 to 38% too high.", "The indices and the reflectance, at normal incidence, hold well below the gap and above the vibrations, and the polarisability is by Clausius and Mossotti's relation. A single permittivity is a mean over directions, and the single index and the reflectance follow from the mean electronic permittivity. The principal indices are listed lowest first, and the birefringence is their spread.", "Tensors have x along a and y in the plane of a and b, and a Born tensor is that of the atom at its site's listed position, with a row for each direction of the field.", "The listed frequencies are harmonic, at Γ and transverse, with each degenerate set given once. Stability away from Γ wasn't calculated.", "The static permittivity is for a cell that keeps its shape, so it leaves out any part from a piezoelectric strain."], "caution": "Some of these results are doubtful; see the notes after them.", "structure": {"cell": {"a": 4.292, "c": 4.626}, "sites": [["Ba", "1a", 0, 0, 0], ["Cu", "1d", "1/3", "2/3", 0.5], ["As", "1f", "2/3", "1/3", 0.5]], "relaxed_in": "r²SCAN+rVV10", "starting_structure": "a calculated one from the Alexandria database"}, "values": {"static_permittivity": 18.6, "electronic_permittivity": 12.0, "ionic_permittivity": 6.62, "refractive_index": 3.47, "principal_refractive_indices": [2.997, 3.681, 3.681], "birefringence": 0.684, "reflectance_below_the_gap": 0.305, "electronic_polarisability_Å3_per_formula_unit": 13.9, "static_permittivity_tensor": [[19.0, 0, 0], [0, 19.0, 0], [0, 0, 17.9]], "electronic_permittivity_tensor": [[13.6, 0, 0], [0, 13.6, 0], [0, 0, 8.98]], "born_charges_e": [{"site": "Ba", "mean": 2.61, "tensor": [[2.16, 0, 0], [0, 2.16, 0], [0, 0, 3.51]]}, {"site": "Cu", "mean": 0.35, "tensor": [[0.92, 0, 0], [0, 0.92, 0], [0, 0, -0.78]]}, {"site": "As", "mean": -2.96, "tensor": [[-3.07, 0, 0], [0, -3.07, 0], [0, 0, -2.73]]}], "infrared_active_frequencies_cm-1": [102, 120, 127, 186], "permittivity_that_each_adds": [2.01, 2.26, 0.73, 1.61], "other_optical_frequencies_cm-1": [], "highest_polar_longitudinal_frequency_cm-1": 203}, "ground_state": {"method": "r²SCAN+rVV10", "program": "dft", "energy_above_hull_meV_per_atom": 0, "magnetic_order": "none"}, "notes_on_the_results": {"notes": ["The least direct gap is only 0.92 eV in r²SCAN+rVV10, whose gaps are usually too narrow, so the electronic permittivity and the figures that grow with it may be too large. In our tests r²SCAN's ε∞ was 7% above measurement in GaAs, but 29% in Cu₂O, whose band edge has d states.", "Of the 6.62 that the ions add to the mean permittivity, 2.26 comes from the vibration at 120 cm⁻¹ (kinetic energy 48% Ba, 39% Cu and 13% As), 2.01 from that at 102 cm⁻¹ (49% Ba, 32% Cu and 19% As) and 1.61 from that at 186 cm⁻¹ (54% As and 45% Cu). The polar vibrations' mean frequency, weighted by what each adds and taken over inverse squares, is 122 cm⁻¹.", "The lowest optical vibration's kinetic energy is 49% Ba, 32% Cu and 19% As, and the highest one's 54% As and 45% Cu.", "With so narrow a gap the electronic permittivity can be far off.", "The remaining notes are on the crystal's structure and ground state.", "In r²SCAN+rVV10, a gap as narrow as this crystal's is often half the real one, or less."]}, "run_times": {"this_property": ["r²SCAN+rVV10 finite-difference Γ-point phonons with their ground state (3 atoms, 7×7×7 k-mesh): 34 s on 4 vCPUs (AMD EPYC).", "r²SCAN DFPT permittivity and Born charges with their ground state (3 atoms, 7×7×7 k-mesh, 2,548-point k-mesh for the density and further k-points of its own for the field's response): 1.9 min on 4 vCPUs (AMD EPYC).", "Together these used 10 vCPU-minutes."]}}